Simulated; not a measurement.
{"formula": "Ga2HfBr4Cl2", "space_group": "C2/m", "property": "refractive index and optical absorption", "method": {"name": "r²SCAN+rVV10 by independent particles, moved to HSE06's gap, without excitons, local fields, phonons or spin–orbit coupling", "program": "dft", "known_error": "In our tests on 54 crystals with direct gaps over 1.2 eV, it missed the refractive index measured below the gap by 3% on average, while Abbe numbers were about a quarter too high, and absorption near the edge was often only half the measured."}, "notes": ["The onsets share the error of HSE06's gap. In our tests on 31 oxides and halides of Zn, Cd, Ga, In, Ge, Sn or Sb, HSE06's gap was nearly always narrower than the measured one, by 0.55 eV on average.", "Coordinates of k are in the reciprocal axes of the conventional cell.", "The remaining notes are on the crystal's structure and ground state.", "The gap of a halide in r²SCAN+rVV10 is typically 25 to 35% too narrow, by our tests."], "caution": "The crystal's structure or ground state is in some doubt; see the notes after the results.", "values": {"refractive_index_at_long_wavelengths": 2.1, "electronic_permittivity": 4.42, "refractive_index_at_589_nm": 2.19, "refractive_index_at_589_nm_by_polarisation": {"perpendicular to the ab plane": 2.14, "along b": 2.18, "along a": 2.26}, "birefringence_at_long_wavelengths": 0.087, "birefringence_at_589_nm": 0.112, "abbe_number": 16, "onset_of_direct_absorption_at_1_per_μm_eV": 3.86, "onset_above_band_gap_eV": 0.32, "onset_of_direct_absorption_at_10_per_μm_eV": 4.04, "direct_absorption_at_589_nm_per_μm": 0, "efficiency_of_an_ideal_solar_cell_0.5_μm_thick_by_direct_absorption_percent": 0.2}, "structure": {"cell": {"a": 12.014, "b": 7.335, "c": 6.207, "beta": 101.67}, "sites": [["Ga", "4i", 0.2886, 0, 0.7747], ["Hf", "2a", 0, 0, 0], ["Br", "8j", 0.0997, 0.2492, 0.8037], ["Cl", "4i", 0.1615, 0, 0.3054]], "relaxed_in": "r²SCAN+rVV10", "starting_structure": "a calculated one from the Alexandria database"}, "ground_state": {"method": "r²SCAN+rVV10", "program": "dft", "energy_above_hull_meV_per_atom": 61, "magnetic_order": "none"}, "notes_on_the_results": {"notes": ["Every transition is moved up by 0.60 eV, which makes the least direct gap 3.73 eV, as in HSE06. The band gap in HSE06 is 3.54 eV, and without phonons nothing is absorbed between the two.", "The transition across r²SCAN+rVV10's least direct gap, at the zone-boundary point k = (1, 0, 0), is weak: its Kane energy 2|p|²/m is 0.71 eV, as a mean over polarisations. The first transition at that point whose mean Kane energy is 1 eV or more lies 1.03 eV higher.", "Some polarisation reaches 1 per μm at 3.75 eV, and at 4.03 eV all of them do, a spread of 0.28 eV. The first polarisation lies perpendicular to the bc plane and the last along b, 90° apart.", "Up to 11 eV, the mean ε₂, smoothed by 0.1 eV, has peaks of 3.0 at 4.2 eV and 7.5 at 5.4 eV.", "The remaining notes are on the crystal's structure and ground state.", "The crystal's relaxation moved far from the starting structure."]}, "run_times": {"this_property": ["HSE06 single point with band energies (9 atoms, 36 k-points, bands at 6 k-points): 19 s on 16 vCPUs (AMD EPYC).", "r²SCAN+rVV10 single point with independent-particle optics (9 atoms, 72 k-points, 36-point k-mesh for the optics, 100 bands, k·p interpolation between the k-points): 59 s on 4 vCPUs (Intel Xeon).", "r²SCAN+rVV10 single point with independent-particle optics (9 atoms, 72 k-points, 1 k-point for the optics, 26 empty bands): 19 s on 4 vCPUs (AMD EPYC).", "Together these used 10 vCPU-minutes."]}}